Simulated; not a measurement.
{"formula": "Cs2KLaCl6", "space_group": "P2_1/c", "property": "effective masses", "method": {"name": "r²SCAN+rVV10 without spin–orbit coupling or phonons, as the bare bands' conductivity masses, averaged over each edge's carriers at 300 K", "program": "The DFT code and BoltzTraP2 26.3.1"}, "notes": ["A carrier's mass is the harmonic mean over directions.", "The distance to the next band is the least at one k-point, among the states within 0.1 eV of the edge.", "A density-of-states mass gives the effective density of states at 300 K, and can lie under the conductivity mass where a band isn't parabolic.", "Values are capped at 50 mₑ. A heavier mass is only rough, and the interpolation's noise can make it far too light.", "Coordinates of k are in the reciprocal axes of the conventional cell.", "The remaining notes are on the crystal's structure and ground state.", "The gap of a halide in r²SCAN+rVV10 is typically 25 to 35% too narrow, by our tests."], "caution": "Some of these results are doubtful; see the notes after them.", "structure": {"cell": {"a": 7.744, "b": 8.177, "c": 13.631, "beta": 124.06}, "sites": [["Cs", "4e", 0.2304, 0.0631, 0.7505], ["K", "2a", 0, 0, 0], ["La", "2d", 0.5, 0, 0.5], ["Cl", "4e", 0.1664, 0.1867, 0.4609], ["Cl", "4e", 0.2745, 0.7135, 0.4588], ["Cl", "4e", 0.339, 0.0189, 0.2602]], "relaxed_in": "r²SCAN+rVV10", "starting_structure": "a calculated one from the Alexandria database"}, "values": {"electron_mass_mₑ": "over 50", "electron_masses_by_direction_mₑ": {"at 4° from c": "over 50", "along b": "over 50", "at 4° from the normal to the bc plane": "over 50"}, "electron_density_of_states_mass_mₑ": 33, "effective_density_of_conduction_states_at_300_K_per_cm3": 4.8e+21, "conduction_bottom_at": "zone-boundary point k = (0.5, 0, 0)", "distance_to_the_next_conduction_band_eV": 0.0, "hole_mass_mₑ": 23, "hole_masses_by_direction_mₑ": {"along b": 14, "at 15° from the normal to the ab plane": 31, "at 15° from a": 36}, "hole_density_of_states_mass_mₑ": 18, "effective_density_of_valence_states_at_300_K_per_cm3": 1.9e+21, "valence_top_at": "near k = (0, 0.42, 0)", "distance_to_the_next_valence_band_eV": 0.0}, "ground_state": {"method": "r²SCAN+rVV10", "program": "dft", "energy_above_hull_meV_per_atom": 26, "magnetic_order": "none"}, "notes_on_the_results": {"notes": ["The conduction band comes within 0.02 eV of its bottom at a point near k = (0, 0.42, 0) too.", "Electrons, whose edge lies at the zone-boundary point k = (0.5, 0, 0): 590 mₑ at 4° from c, 1100 along b and 2500 at 4° from the normal to the bc plane, with a harmonic mean of 1000. Their band comes within 0.02 eV of that edge at a point near k = (0, 0.42, 0), where the gap counts as direct. Their density-of-states mass, with all bands and valleys, is 33.0 mₑ. At the edge's own wavevector, the next band lies 0.01 eV higher. Among the states within 0.1 eV of the edge, that vertical distance falls to zero.", "HSE06 puts the conduction bottom at Γ, so the electrons' masses may differ from these.", "A check of the slopes at some points suggests that the interpolation makes the electrons about 12% too heavy."], "on_the_method": {"known_error": "We have no test on bands as narrow as its electrons' and holes', whose masses depend strongly on the functional, and whose real carriers often hop as small polarons."}}, "run_times": {"this_property": ["r²SCAN+rVV10 single point with band energies, 5 runs (20 atoms, 18 k-points): from 11 s (bands at 25 k-points) to 48 s (bands at 320 k-points) on 16 vCPUs (AMD EPYC), summing to 2.4 min.", "r²SCAN+rVV10 single point with band energies (20 atoms, 18 k-points, bands at 1 k-point): 33 s on 4 vCPUs (Intel Xeon).", "BoltzTraP2, band interpolation and Boltzmann transport (20 atoms, 32 bands, 201 irreducible k-points): 7 s on 4 vCPUs (AMD EPYC).", "Together these used 41 vCPU-minutes."]}}